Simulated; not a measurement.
{"formula": "Cd2SeS", "space_group": "P3m1", "property": "point defect", "of": {"defect": "Se on Cd's site", "site": ["Cd", "1b", "1/3", "2/3", 0.4787]}, "method": {"name": "HSE06 supercell at one k-point, with the atoms held where r²SCAN+rVV10 left them after a search in PBEsol, and corrected for its size", "program": "VASP 6.6.1, with our DFT code for the band gap and the permittivities, and pydefect 0.10.1 for the correction", "known_error": "This sort of defect wasn't checked systematically, but donors' levels deeper than 0.1 eV were 0.3 eV from measured ones on average, and anion vacancies' 0.5 eV."}, "notes": ["Charges from +4 to −2 were calculated, in a supercell of 48 atoms whose images lie 10.9 Å apart. There, at one mean-value k-point, away from Γ, VASP relaxed 28 defect structures with PBEsol, and then, with r²SCAN+rVV10, the best at each charge that the defect held. A relaxation stops, often at its first step in the second functional, once it is predicted to gain under 4 meV more in the first or 8 meV in the second, and that gain is counted. One that runs out of steps may have up to 50 meV left. The size correction (after Kumagai and Oba) uses a static permittivity of 9.1 to 9.6 by axis. Of two sites it is on the one that is lowest at a charge of +4, by 0.53 eV in PBEsol. Its other charges were started only there, and on another site its levels may differ.", "Only the nearest neighbours are listed, so longer bonds may be left out.", "The remaining notes are on the crystal's structure and ground state.", "The gap in r²SCAN+rVV10 is typically 20 to 30% too narrow, by our tests."], "caution": "Some of these results are doubtful; see the notes after them.", "structure": {"cell": {"a": 4.227, "c": 6.896}, "sites": [["Cd", "1a", 0, 0, 0], ["Cd", "1b", "1/3", "2/3", 0.4787], ["Se", "1a", 0, 0, 0.6162], ["S", "1b", "1/3", "2/3", 0.111]], "relaxed_in": "r²SCAN+rVV10", "starting_structure": "a calculated one from the Materials Project"}, "values": {"host_band_gap_eV": 1.73, "stable_charges": [2, 1, 0, -2], "transition_levels": [{"charges": "+2/+1", "above_valence_band_eV": 0.29, "below_conduction_band_eV": 1.44}, {"charges": "+1/0", "above_valence_band_eV": 0.62, "below_conduction_band_eV": 1.11}, {"charges": "0/-2", "above_valence_band_eV": 1.63, "below_conduction_band_eV": 0.11}]}, "ground_state": {"method": "r²SCAN+rVV10", "program": "our DFT code", "energy_above_hull_meV_per_atom": 7, "magnetic_order": "none"}, "notes_on_the_results": {"notes": ["VASP then ran HSE06 on five of the defect's structures and on the perfect cell, with the atoms held. Those are the states that were stable in r²SCAN or might become so, and the hybrid hasn't tested any other charge. The valence-band top is the perfect cell's highest level, moved by r²SCAN's step from its k-point to the true top, and the gap of 1.7 eV is HSE06's by our DFT code.", "As the Fermi level rises through the gap, the defect's charge goes from +2 to +1, then 0, then −2. (+2/+1) lies 0.29 eV above the valence-band top and 1.44 eV below the conduction-band bottom. (+1/0) lies 0.62 eV above the valence-band top and 1.11 eV below the conduction-band bottom. (0/−2) lies 1.63 eV above the valence-band top and 0.11 eV below the conduction-band bottom. It takes more than one electron at once (negative U), and there the charge −1 lies 0.12 eV higher.", "Counting from the valence-band top, the study from r²SCAN+rVV10's energies, in the same gap, has (+2/+1) at 0.25 eV; (+1/0) at 0.63 eV; (0/−2) at 1.51 eV.", "At a charge of +2, it has 3 Se at 2.50 to 2.54 Å and 1 S at 2.63 Å, where Cd had 1 S at 2.54 Å and 3 Se at 2.62 Å. At a charge of +1, with one unpaired electron and 84% of the atoms' spin on two Se, it has 3 Se at 2.50 to 3.00 Å and 1 S at 2.58 Å, where Cd had 1 S at 2.54 Å and 3 Se at 2.62 Å, and lies 0.5 Å off the site. At a charge of 0, it has 1 S at 2.50 Å and 2 Se at 2.54 Å, where Cd had 1 S at 2.54 Å and 3 Se at 2.62 Å (of which 1 Se is now 3.37 Å away), and lies 1.0 Å off the site. At a charge of −2, it has 1 S at 2.30 Å, 1 Cd at 2.59 Å and 1 Se at 2.95 Å, where Cd had 1 S at 2.54 Å and 3 Se at 2.62 Å (of which 2 Se are now 3.51 Å away), and lies 1.7 Å off the site, and one S atom has moved 1.1 Å away from the defect's site.", "That near the valence-band top, and at so high a charge, (+2/+1) may not lie in the gap at all, given the error of the correction for the cell's size. That near the conduction-band bottom, and at so high a charge, (0/−2) may not lie in the gap at all, given the error of the correction for the cell's size."]}, "run_times": {"this_property": ["Our DFT code, r²SCAN single point, 2 runs (4 atoms): 7 s (144 k-points) and 11 s (450 k-points) on 4 vCPUs (AMD EPYC).", "Our DFT code, r²SCAN single point with band energies, 3 runs (4 atoms): from 7 s (144 k-points, bands at 3 k-points) to 11 s (240 k-points, bands at 4 k-points) on 4 vCPUs (AMD EPYC), summing to 28 s.", "Our DFT code, HSE06 single point (4 atoms, 196 k-points): 14 s on 16 vCPUs (AMD EPYC).", "Our DFT code, r²SCAN DFPT Γ-point phonons, permittivity and Born charges with their ground state (4 atoms, 243 k-points, further k-points of its own for the field's response): 39 s on 16 vCPUs (AMD EPYC).", "pydefect, finite-size charge corrections, 30 runs: 2 to 4 s each on 4 vCPUs, summing to 86 s.", "Its runs, timed or not, include those on the perfect crystal, and the semilocal search for the defect's structures."]}}